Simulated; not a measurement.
{"fragment": "Mo(OH)Cl4", "formula": "MoHOCl4", "face": "tetragonal MoSi₂(112)", "about": "Part of a network of reactions for the thermal atomic layer deposition of MoSi2 on itself. The slab was cut from the crystal at rev-vdW-DF2's lattice (a = 3.215, c = 7.867 Å), and is 8.3 Å thick, with its lowest 57% of atoms held and Si outermost. In rev-vdW-DF2 it had the lowest surface energy of 19 endings of 9 low-index faces that aren't polar, each in its smallest cell, at chemical potentials midway between those of the film's equilibria with its two neighbouring solids. In rev-vdW-DF2's tests of this slab with Cl, CO and an adatom, a finer k-mesh than the energies' moved an energy of adsorption by up to 0.02 eV (1.8%), a wider cell (where the site was the same) by 0.03 eV (2.3%), and more held layers by 0.09 eV (7.4%), where the percentages are of those energies' mean size. Its outer atoms shift off their symmetric places, in patterns that lie within 0.02 eV a cell of one another. The film is taken to be this form of the crystal, though it may grow in another, or be amorphous.", "method": "Plane-wave PAW DFT. rev-vdW-DF2 made the structures and vibrations, from starts that learned potentials proposed, and r²SCAN+rVV10, optB88-vdW and RPBE are single points on those structures. optB88-vdW is close kin to rev-vdW-DF2, so their agreement shows little, and RPBE has no dispersion, so it binds large fragments too weakly. A star marks what is adsorbed. Each fragment is alone in its cell on a clean face, where a film that grows is crowded and rough. Energies are electronic, with no zero-point energy unless they say so. The slab is Mo24Si60, with its lowest 48 atoms held, in a cell of 1.24 nm² by 25 Å, with a dipole correction. Its k-mesh is 2×2 shifted for structures and 3×3 for energies, which are extrapolated from a Gaussian smearing of 0.2 eV. Each energy had a search for lower electronic states. rev-vdW-DF2's also tested for a magnet, and the other methods have spin only where it found one. Free molecules and solids were relaxed in rev-vdW-DF2 too, in cells and meshes of their own, and each method has one cutoff for them and the slab. Atoms count as bonded within 1.22 times the sum of their covalent radii plus 0.1 Å, and hollows of different stacking aren't told apart. Wavenumbers are with the slab held still, so by the reduced mass the stretch of a bond to one of its atoms is too low, by up to about half where that atom is much the lighter.", "search": "The learned potential PET-MAD relaxed 64 starts, which were made by docking it at random sites. It then tried 32 changes to the lowest. Another learned potential relaxed 96 more starts. DFT relaxed 5 of the proposed structures.", "known_errors": ["Against 9 binding energies of H, O and small molecules on Ru, Rh and Ir, derived from measurements, the mean absolute error was 0.33 eV (29% of the mean size) in rev-vdW-DF2, 0.49 (43%) in r²SCAN+rVV10, 0.33 (29%) in optB88-vdW and 0.29 (25%) in RPBE. In rev-vdW-DF2, all of them were too strong. RPBE's error is mostly that of NH₃ and two alkanes, which it binds too weakly or not at all. In rev-vdW-DF2, 7 differences between them of over 0.2 eV (0.61 on average) were 25% off, and 100% had the right sign. So rev-vdW-DF2 missed our pass mark (0.2 eV and 25%, with differences under 50% off and 85% right in sign). Trends between faces are barely tested. No measured case had a halogen, a precursor or a large ligand, or was on Mo or a compound.", "In all 26 whole reactions that were checked against tabulated enthalpies (of metal halides, carbonyls and RuO₄), all four methods put the way from the gaseous precursor to the film too far uphill, by a mean 1.6 to 1.9 eV a molecule (47% to 57% of the mean size). Their spread doesn't show this error, and how it's shared among the steps is unknown.", "A random 75 early fragments were searched again, about three times as hard and from another seed. In rev-vdW-DF2 that found a state over 0.1 eV lower (3% of a mean formation energy) in 6 of them, by at most 0.8 eV. The larger ones among them had had about 50 to 65 starts on PET-MAD, where later ones have 112."], "first_starts_that_became_something_else_on_PET-MAD": {"Mo(OH)Cl3* + Cl*": 15, "MoCl3* + OH* + Cl*": 4, "Mo(OH)Cl* + 3 Cl*": 4, "Mo(OH)Cl2* + 2 Cl*": 2, "others": 3}, "formation_energy_eV": {"reaction": "Mo(solid) + 4 HCl(g) + H2O(g) → Mo(OH)Cl4* + 2.5 H2(g)", "rev-vdW-DF2": -4.25, "r²SCAN+rVV10": -4.67, "optB88-vdW": -4.57, "RPBE": -2.48, "range": "2.19 eV, 55% of their mean size (0.42 eV without RPBE)", "signs": "agree"}, "in_rev-vdW-DF2": {"bonded": "Mo to 2 Mo and 3 Si; Cl to 1 Si (×3); O to 1 Si", "bonds_to_the_slab_Å": {"Mo1–Si(s)": [2.48, 2.94, 3.17], "Mo1–Mo(s)": [3.3, 3.41], "Cl3–Si(s)": [2.17], "Cl4–Si(s)": [2.26], "Cl5–Si(s)": [2.22], "O6–Si(s)": [1.72]}, "own_bonds_Å": {"Mo1–Cl2": 2.39, "Mo1–Cl3": 2.64, "Mo1–Cl4": 2.73, "Mo1–Cl5": 2.77, "Mo1–O6": 2.26, "O6–H7": 0.98}, "bader_charge_e": -2.13, "bader_charges_e": {"Mo1": 1.07, "Cl2": -0.5, "Cl3": -0.67, "Cl4": -0.62, "Cl5": -0.64, "O6": -1.36, "H7": 0.59}, "work_function_eV": {"clean": 4.58, "with_it": 5.11}, "d_band_centre_of_the_bonded_atoms_when_clean_eV": -0.28, "largest_move_of_a_slab_atom_Å": 0.49, "poses_and_their_eV_above_it_on_the_structures_mesh": [["Mo to 2 Mo and 3 Si; Cl to 1 Si (×3); O to 1 Si", 0.0], ["Mo to 1 Mo and 2 Si; Cl to 1 Si (×3); O to 1 Si", 0.04], ["Mo to 1 Mo and 2 Si; Cl to 1 Si (×3); O to 1 Si", 0.07]], "structure_Å": "Mo1 0.00 0.00 1.25; Cl2 0.03 -0.20 3.63; Cl3 -2.49 0.31 2.07; Cl4 0.17 2.59 2.09; Cl5 2.64 0.22 2.05; O6 0.35 -2.21 1.61; H7 -0.25 -2.58 2.29; Si(s) -0.51 -0.38 -1.62; Mo(s) -1.27 2.03 -1.18; Mo(s) 1.90 -1.14 -1.20; Si(s) 1.15 1.26 -0.55; Si(s) 0.54 -2.88 0.03; Si(s) -3.06 0.69 0.01; Si(s) 0.41 3.60 0.09; Si(s) 3.62 0.40 0.07"}, "run_times": ["a search for a fragment's poses with the learned potential PET-MAD (91 atoms): 391 s on 16 vCPUs (AMD EPYC).", "relaxations with a learned potential, and not DFT (91 atoms): 27 s on one shared H100.", "rev-vdW-DF2 relaxation of a slab, 6 runs (84 to 91 atoms): 23 to 314 s each on 16 vCPUs (AMD EPYC).", "rev-vdW-DF2 single point on a slab, with a search for lower electronic states, 4 runs (84 to 91 atoms): 16 to 319 s each on 16 vCPUs (AMD EPYC).", "r²SCAN+rVV10 single point on a slab, with a search for lower electronic states, 2 runs (84 to 91 atoms): 92 to 136 s each on 16 vCPUs (AMD EPYC).", "optB88-vdW single point on a slab, with a search for lower electronic states, 2 runs (84 to 91 atoms): 29 to 40 s each on 16 vCPUs (AMD EPYC).", "RPBE single point on a slab, with a search for lower electronic states, 2 runs (84 to 91 atoms): 34 to 41 s each on 16 vCPUs (AMD EPYC).", "rev-vdW-DF2 force constants of an adsorbate by finite differences in the DFT code, 2 runs (91 atoms): 285 to 333 s each on 16 vCPUs (AMD EPYC)."]}